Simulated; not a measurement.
{"formula": "Pb2O3", "space_group": "P2_1/c", "property": "the gap and the moments in a hybrid functional", "method": {"name": "a hybrid functional, starting from the crystal as relaxed in r²SCAN", "program": "dft", "settings": {"hybrid": "PBE0"}, "run_in": "PBE0", "as_run": ["The DFT code calculated the crystal as relaxed in r²SCAN, with no atom moved, in PBE0, which has 25% exact exchange at every range, with the rest of exchange and correlation from PBE."], "in_general": "Bands and any moments are made self-consistent in the hybrid from the ground state's magnetic order, with atoms held and without spin–orbit coupling. The less a crystal screens, the more exact exchange it needs. In our tests against 125 nonmagnetic solids' measured gaps, HSE06 was mostly nearer where PBE0 gave under 5 eV, which averaged 0.5 too wide. PBE0 was nearer above. Beyond 6.5 eV both fell short. The DFT code gives the levels and the moments, and our own scripts find the band edges among them.", "caveats": ["Spin–orbit coupling, which is left out, may narrow this gap. In our tests on 186 insulators with lead, pooled over methods from PBE and r²SCAN to hybrids and G₀W₀, it took 0.3 eV off the gap in the median, and up to 1.4."]}, "notes": ["The DFT code calculated the crystal as relaxed in r²SCAN, with no atom moved, in PBE0, which has 25% exact exchange at every range, with the rest of exchange and correlation from PBE."], "values": {"band_gap_by_PBE0_in_eV": 2.68}, "structure": {"cell": {"a": 7.601, "b": 5.673, "c": 7.879, "beta": 113.02}, "sites": [["Pb", "4e", 0.0871, 0.2457, 0.1165], ["Pb", "4e", 0.3876, 0.7423, 0.8499], ["O", "4e", 0.0629, 0.0697, 0.3584], ["O", "4e", 0.1907, 0.5899, 0.551], ["O", "4e", 0.3677, 0.1272, 0.7621]], "relaxed_in": "r²SCAN", "starting_structure": "a calculated one from the Materials Project"}, "notes_on_the_results": {"notes": ["Band gap (PBE0): 2.68 eV, indirect, from a point near k = (0, 0.2, 0) to the zone-boundary point k = (0.5, 0, 0). The least direct gap is 2.86 eV, at the zone-boundary point k = (0.5, 0, 0). Spin–orbit coupling, which is left out, may narrow this gap. In our tests on 186 insulators with lead, pooled over methods from PBE and r²SCAN to hybrids and G₀W₀, it took 0.3 eV off the gap in the median, and up to 1.4. r²SCAN's own gap is 1.41 eV, and its least direct gap is 1.53 eV. Here k is in the reciprocal axes of the conventional cell."]}, "run_times": {"this_calculation": ["PBE0 single point with band energies (20 atoms, 75 k-points, bands at 8 k-points): 64 s on 16 vCPUs (AMD EPYC)."]}}